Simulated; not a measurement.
{"formula": "TlHgVCl4", "space_group": "P2_1/m", "property": "relaxed structure and formation energy", "method": {"name": "r²SCAN+U+rVV10 (U = 1 eV on V)", "program": "our DFT code", "known_error": "On oxides and halides with a U in our tests, it missed measured formation enthalpies by 0.03 eV per atom and volumes by 2% on average. Its competing phases and elements may have used any of our builds. Put on one zero, their energies agreed within 0.13 meV per atom in nine of ten, but about one magnetic run in fifty ended in another state."}, "notes": ["The values with spin–orbit coupling rest on a further run, with no atom moved and the spins started along c. All the others leave it out. In our tests on six compounds, our DFT code and VASP differed by 0.01 eV per atom on average in the coupling's effect on the formation energy.", "The hull is built from a list of measured and predicted phases of these elements, in the same method. Most of those were relaxed by a learned potential and then loosely by DFT, which in a few left the potential's cell as it was.", "The energies of the metals with a U, and of O₂, F₂ and Cl₂, each have a shift that is fitted to measured formation enthalpies.", "A label such as Cl1 counts that element's sites, in the structure's order.", "Our list of phases has no other structure of this formula, so none was compared.", "In our tests on five chlorides and bromides, the gap in r²SCAN with a U was up to 1.5 eV too narrow.", "r²SCAN+U+rVV10 can choose the wrong magnetic order, or give one to a crystal that really has none."], "caution": "Some of these results are doubtful; see the notes after them.", "structure": {"cell": {"a": 8.259, "b": 7.021, "c": 7.479, "beta": 105.04}, "sites": [["Tl", "2e", 0.2217, 0.25, 0.3757], ["Hg", "2e", 0.2039, 0.25, 0.9399], ["V", "2e", 0.6882, 0.25, 0.2864], ["Cl", "2e", 0.8385, 0.25, 0.0795], ["Cl", "2e", 0.8718, 0.25, 0.5673], ["Cl", "4f", 0.4775, 0.495, 0.7302]], "relaxed_in": "r²SCAN+U+rVV10 (U = 1 eV on V)", "before_relaxation": {"source": "a calculated one from the Alexandria database", "space_group": "P2_1/m", "cell": {"a": 8.377, "b": 7.319, "c": 8.959, "beta": 106.75}, "sites": [["Tl", "2e", 0.2449, 0.25, 0.378], ["Hg", "2e", 0.2229, 0.25, 0.9829], ["V", "2e", 0.7286, 0.25, 0.331], ["Cl", "2e", 0.858, 0.25, 0.1468], ["Cl", "2e", 0.9201, 0.25, 0.5642], ["Cl", "4f", 0.4362, 0.505, 0.6855]]}}, "values": {"formation_energy_eV_per_atom": -1.063, "energy_above_hull_meV_per_atom": 175, "band_gap_eV": 1.84, "gap_is_direct": false, "least_direct_gap_eV": 1.92, "density_g_per_cm3": 4.74, "volume_Å3_per_atom": 29.91, "magnetic_order": "ferromagnetic", "kind_of_order_is_decided_in_this_method": false, "net_moment_μB_per_formula_unit": 2.0, "formation_energy_with_spin_orbit_eV_per_atom": -1.024, "band_gap_with_spin_orbit_eV": 1.84, "dimensions_of_bonding": 1, "is_polar": false, "nearest_neighbours_Å": {"V–Cl": 2.22, "Tl–Hg": 3.22}, "neighbours": {"Tl": "1 Hg at 3.22 Å and 5 Cl (2 at 3.32, 1 at 3.36 and 2 at 3.40 Å) [3 more Cl at 3.54 to 3.64 Å]", "Hg": "1 Tl at 3.22 Å", "V": "4 Cl (1 at 2.22, 2 at 2.24 and 1 at 2.25 Å) [VCl₄ tetrahedron, angles 106 to 114°]", "Cl1": "1 V at 2.22 Å and 1 Tl at 3.36 Å (V–Cl–Tl 98°)", "Cl2": "1 V at 2.25 Å", "Cl3": "1 V at 2.24 Å and 2 Tl at 3.32 and 3.40 Å"}, "lowest_mixture_of_other_formulas": [{"formula": "TlVCl3", "space_group": "Pnma", "share_of_atoms": 0.714, "formation_energy_eV_per_atom": -1.459, "structure_is_by_analogy": true}, {"formula": "HgCl", "space_group": "I4/mmm", "share_of_atoms": 0.286, "formation_energy_eV_per_atom": -0.682, "structure_is_from": "the Materials Project"}], "energy_above_that_mixture_meV_per_atom": 175}, "notes_on_the_results": {"notes": ["DFT reaches this structure both by itself and after a learned potential has taken the relaxation's first steps. No distortion of lower symmetry was looked for, except any that an order of spins or orbitals brings, so the crystal may be unstable against one.", "Another state ties with parallel spins, which are shown by convention.", "The lowest orders that were compared lie within 1 meV per magnetic atom of each other, so in this method the crystal would order only below about 10 K, if at all, unless other pairs of spins couple more strongly.", "The crystal's relaxation moved far from the starting structure.", "Through its 5 Cl, Tl shares edges with 2 Tl and 1 V, and corners with 3 V. Through its 4 Cl, V shares an edge with 1 Tl, and corners with 3 Tl. That count leaves out Hg.", "The strongest bonds, judged by their lengths, form chains, and the shortest contact between those is Hg–Cl at 3.37 Å.", "The formation energy is relative to hcp Tl, solid Hg, V's fitted energy and Cl₂'s fitted energy.", "The magnetic order is undecided, since the lowest states are too close to rank with confidence.", "The gap depends on the order: in r²SCAN+U+rVV10 and on the same k-points, another state, with opposed spins and no net moment, has a gap that is 0.06 eV wider.", "Occupations of the d shells' natural orbitals, out of 1 for each spin, with U = 1 eV on V: V, majority 0.99 × 2, 0.25, 0.24, 0.23 and minority 0.19 × 2, 0.18, 0.09 × 2.", "The electrons with a U may settle in several states, and this is the lowest that a search found in this cell.", "The band gap is indirect, from the zone-boundary point k = (0, 0.5, 0) to a point near k = (0.3, 0, 0.37). Both edges of the gap belong to the majority spin. The least direct gap within one spin lies at the zone-boundary point k = (0, 0.5, 0). Here k is in the reciprocal axes of the conventional cell."]}, "run_times": {"relaxation_and_ground_state": ["The learned potential PET-OMat, first guess at the structure, which DFT may not use (14 atoms): 11 s on 4 vCPUs (AMD EPYC).", "Our DFT code, r²SCAN+U+rVV10 single point, 20 runs (spin-polarised): from 8 s (14 atoms, 24 k-points) to 31 s (28 atoms, 32 k-points, light settings) on 16 vCPUs, summing to 5.2 min.", "Our DFT code, r²SCAN+U+rVV10 single point, 6 runs (14 atoms, light settings): from 29 s (24 k-points) to 38 s (24 k-points, spin-polarised) on 4 vCPUs (Intel Xeon), summing to 3.2 min.", "Our DFT code, r²SCAN+U+rVV10 search for the lowest filling of the orbitals, 3 runs (14 atoms, 6 k-points, spin-polarised, light settings): 31 s to 2.6 min each on 4 vCPUs (Intel Xeon), summing to 4.8 min.", "Our DFT code, r²SCAN+U+rVV10 relaxation, 6 runs (14 atoms, spin-polarised): from 9 s (18 k-points, 2 steps) to 35 s (96 k-points, 2 steps) on 16 vCPUs (Intel Xeon), summing to 2.3 min.", "Our DFT code, r²SCAN+U+rVV10 single point with band energies, 7 runs (14 atoms, spin-polarised): from 17 s (96 k-points, bands at 10 k-points) to 48 s (96 k-points, bands at 75 k-points) on 16 vCPUs (Intel Xeon), summing to 3.2 min.", "Our DFT code, r²SCAN+U+rVV10+SOC single point with band energies (14 atoms, 18 k-points, bands at 22 k-points): 92 s on 16 vCPUs (Intel Xeon).", "Together these used 3.8 vCPU-hours."]}}